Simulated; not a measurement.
{"formula": "Pb(NH3)2F2", "space_group": "C2/m", "property": "spin–orbit splittings at the band edges", "method": {"name": "r²SCAN with spin–orbit coupling", "program": "dft", "known_error": "In our tests on 11 semiconductors with no atom heavier than tellurium, r²SCAN's split-off energies were typically 5% under the measured ones (in Carrier and Wei, arXiv:cond-mat/0403409), while its gaps are usually too narrow, and its spin splittings have had only one test against measurement (Sakano et al., arXiv:1205.3005)."}, "notes": ["The bands, and so the gap, were made self-consistent with spin–orbit coupling, with no atom moved.", "The crystal has an inversion, which with time reversal keeps every level twofold, so no band's spins are split.", "Coordinates of k are in the reciprocal axes of the conventional cell.", "The remaining notes are on the crystal's structure and ground state.", "Without spin–orbit coupling, the gap in r²SCAN+rVV10 of a halide of Tl or Pb is typically about 10% too narrow.", "With spin–orbit coupling a gap in r²SCAN+rVV10 is usually too narrow, so it needn't be nearer the real one than the gap without."], "values": {"r²SCAN_gap_without_the_coupling_eV": 3.49, "r²SCAN_gap_with_the_coupling_eV": 3.21, "valence_top_at": "near k = (0.42, 0.03, 0.39)", "conduction_bottom_at": "zone-boundary point k = (0.5, 0.5, 0)", "valence_spin_splitting_meV": 0, "valence_spin_splitting_coefficient_α_eV_Å": 0, "conduction_spin_splitting_meV": 0, "conduction_spin_splitting_coefficient_α_eV_Å": 0}, "structure": {"cell": {"a": 8.75, "b": 7.473, "c": 3.755, "beta": 103.48}, "sites": [["Pb", "2a", 0, 0, 0], ["N", "4i", 0.3141, 0, 0.0881], ["H", "4i", 0.3328, 0, 0.831], ["H", "8j", 0.1286, 0.3905, 0.781], ["F", "4h", 0, 0.2116, 0.5]], "relaxed_in": "r²SCAN+rVV10", "starting_structure": "a calculated one from the Alexandria database"}, "ground_state": {"method": "r²SCAN+rVV10", "program": "dft", "energy_above_hull_meV_per_atom": 32, "magnetic_order": "none"}, "notes_on_the_results": {"notes": ["Without the coupling, neither edge is a threefold level that lies clear of the other bands, so no split-off energy is given."]}, "run_times": {"this_property": ["r²SCAN single point, 2 runs (11 atoms): 6 s (75 k-points) and 9 s (320 k-points) on 4 vCPUs (Intel Xeon).", "r²SCAN single point with band energies, 3 runs (11 atoms, 75 k-points): from 6 s (bands at 30 k-points) to 12 s (bands at 157 k-points) on 4 vCPUs (Intel Xeon), summing to 26 s.", "r²SCAN+SOC single point with band energies (11 atoms, 75 k-points, with a search for the band edges over many further k-points): 10 s on 16 vCPUs (Intel Xeon).", "Together these used 5.4 vCPU-minutes."]}}